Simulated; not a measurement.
{"formula": "LiRhIn2", "space_group": "Fm-3m", "property": "surface energy and work function", "of": {"face": "(1 1 1)", "termination": "half a plane of Li, with In at 0.93 Å beneath it as cut"}, "method": {"name": "r²SCAN on a slab", "program": "dft", "known_error": "In our r²SCAN tests, work functions were 0.2 eV too low on average and up to 0.7 (37 faces of 16 crystals), and five elements' mean surface energies within 21% of measurement; compounds' are untested."}, "notes": ["The surface stress is rough: in our test on one face of a metal, it went from 0.8 to 1.9 N/m with the mesh and the thickness.", "The cut leaves half of one plane on each side, and a face that ends in a whole plane can have very different values.", "The cut breaks 22.1 Li–In (2.80 Å), 16.6 In–In (3.23 Å), 16.6 Li–Rh (3.23 Å) and 11.1 Rh–In (2.80 Å) bonds per nm², for the two new faces together.", "The slab is bare and stoichiometric. A learned potential (PET-OMat) chose its cut and starting positions, from which r²SCAN relaxed it. A reconstruction may have been missed, and no other thickness was tried."], "values": {"surface_energy_J_per_m2": 0.91, "work_function_eV": 3.6, "tensile_surface_stress_averaged_over_directions_N_per_m": 2.1, "outer_atoms_move_out_from_slab_middle_A": {"Li": -0.01}}, "structure": {"cell": {"a": 6.463}, "sites": [["Li", "4a", 0, 0, 0], ["Rh", "4b", 0.5, 0.5, 0.5], ["In", "8c", 0.25, 0.25, 0.25]], "relaxed_in": "r²SCAN", "starting_structure": "a calculated one from the Materials Project", "slab": {"atoms": 32, "thickness_A": 14.9, "surface_cell": {"a": 4.57, "b": 7.92, "gamma": 90.0}}}, "ground_state": {"method": "r²SCAN", "program": "dft", "energy_above_hull_meV_per_atom": 0, "magnetic_order": "none"}, "notes_on_the_results": {"notes": ["Another cut of this face gives 0.93 J/m², as the mean of its two sides."]}, "run_times": {"this_property": ["The learned potential PET-OMat, first guess at the structure, which DFT may not use (4 atoms): 11 s on 4 vCPUs (Intel Xeon).", "The learned potential PET-OMat, screening and relaxations of candidate slabs, 3 runs (at most 112 atoms): from 18 s (1 face) to 71 s (8 faces) on 16 vCPUs, summing to 2.0 min.", "r²SCAN relaxation in a fixed cell, 2 runs (cell with vacuum): 22 s (16 atoms, 64 k-points, 4 steps) and 27 s (32 atoms, 40 k-points, 5 steps) on 16 vCPUs.", "r²SCAN single point, 4 runs: from 24 s (4 atoms, 2,592 k-points) to 2.0 min (4 atoms, 3,132 k-points) on 4 vCPUs, summing to 4.0 min.", "r²SCAN single point (32 atoms, 84 k-points, cell with vacuum): 4 s on one H100 GPU.", "r²SCAN relaxation in a fixed cell, 3 runs (cell with vacuum): from 29 s (20 atoms, 64 k-points, 4 steps) to 97 s (40 atoms, 32 k-points, 5 steps) on 16 vCPUs, summing to 3.2 min.", "r²SCAN single point, 4 runs: from 27 s (8 atoms, 1,512 k-points) to 2.3 min (40 atoms, 72 k-points, cell with vacuum) on 16 vCPUs (Intel Xeon), summing to 3.9 min.", "r²SCAN single point (4 atoms, 3,024 k-points): 25 s on 4 vCPUs (Intel Xeon).", "Together these used 2.9 vCPU-hours and 4 s of an H100.", "These runs were for 5 cuts of its faces together."]}}